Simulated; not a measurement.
{"formula": "CaNiP2", "space_group": "I-4m2", "property": "relaxed structure and formation energy", "method": {"name": "r²SCAN", "program": "dft", "known_error": "On compounds other than oxides and halides in our tests, it missed measured formation enthalpies by 0.06 eV per atom and volumes by 1.6% on average. Its competing phases and elements may have used any of our builds. Put on one zero, their energies agreed within 0.13 meV per atom in nine of ten, but about one magnetic run in fifty ended in another state."}, "notes": ["A learned potential took the relaxation's first steps, and DFT finished it. No distortion of lower symmetry was looked for, except any that an order of spins or orbitals brings, so the crystal may be unstable against one.", "The hull is built from a list of measured and predicted phases of these elements, in the same method. Most of those were relaxed by a learned potential and then loosely by DFT, which in a few left the potential's cell as it was.", "In our tests the cohesive energies of 22 transition metals missed by 0.4 eV per atom on average, and a compound carries its elements' errors in proportion.", "The states at the Fermi level are averaged over about 0.1 eV.", "The formation energy is relative to fcc Ca, ferromagnetic fcc Ni and black P (measured enthalpies usually start from red P or else from white P, which lies higher).", "Our list of phases has no other structure of this formula, so none was compared."], "structure": {"cell": {"a": 3.872, "c": 9.058}, "sites": [["Ca", "2a", 0, 0, 0], ["Ni", "2c", 0, 0.5, 0.25], ["P", "4e", 0, 0, 0.3766]], "relaxed_in": "r²SCAN", "before_relaxation": {"source": "a calculated one from the Alexandria database", "space_group": "I-4m2", "cell": {"a": 3.887, "c": 9.143}, "sites": [["Ca", "2a", 0, 0, 0], ["Ni", "2c", 0, 0.5, 0.25], ["P", "4e", 0, 0, 0.3772]]}}, "values": {"formation_energy_eV_per_atom": -0.848, "energy_above_hull_meV_per_atom": 94, "cohesive_energy_eV_per_atom": 4.22, "band_gap_eV": 0.0, "states_at_fermi_level_per_eV_per_atom": 0.52, "unenhanced_sommerfeld_coefficient_mJ_per_K2_per_mol_of_atoms": 1.23, "density_g_per_cm3": 3.93, "volume_Å3_per_atom": 16.97, "magnetic_order": "none", "dimensions_of_bonding": 3, "is_polar": false, "nearest_neighbours_Å": {"P–P": 2.24, "Ni–P": 2.25, "Ca–P": 2.96}, "neighbours": {"Ca": "10 P (8 at 2.96 and 2 at 3.41 Å) and 4 Ni at 2.98 Å", "Ni": "4 P at 2.25 Å [NiP₄ tetrahedron, angles 105 to 119°]", "P": "1 P at 2.24 Å, 2 Ni at 2.25 Å and 5 Ca (4 at 2.96 and 1 at 3.41 Å)"}, "shortest_distances_of_other_pairs_Å": {"Ca–Ca": 3.87, "Ni–Ni": 3.87}, "lowest_mixture_of_other_formulas": [{"formula": "CaNi2P2", "space_group": "I4/mmm", "share_of_atoms": 0.556, "formation_energy_eV_per_atom": -0.927, "structure_is_from": "the Materials Project"}, {"formula": "Ca5P8", "space_group": "C2/m", "share_of_atoms": 0.361, "formation_energy_eV_per_atom": -1.081, "structure_is_from": "the Materials Project"}, {"formula": "NiP2", "space_group": "Pnnm", "share_of_atoms": 0.083, "formation_energy_eV_per_atom": -0.436, "structure_is_by_analogy": true}], "energy_above_that_mixture_meV_per_atom": 94}, "notes_on_the_results": {"notes": ["Through its 10 P, Ca shares faces with 4 Ca and 4 Ni, edges with 12 Ca, and corners with 8 Ni. Through its 4 P, Ni shares faces with 4 Ca, and corners with 8 Ca and 4 Ni (Ni–P–Ni 119°).", "No lower state came from starting with parallel or opposed spins."]}, "run_times": {"relaxation_and_ground_state": ["The learned potential PET-OMat, first guess at the structure, which DFT may not use (4 atoms): 8 s on 4 vCPUs (AMD EPYC).", "r²SCAN single point, 8 runs: from 8 s (4 atoms, 147 k-points, spin-polarised) to 38 s (8 atoms, 256 k-points, spin-polarised, light settings) on 4 vCPUs (Intel Xeon), summing to 2.5 min.", "r²SCAN relaxation (4 atoms, 576 k-points, 5 steps): 15 s on 4 vCPUs (Intel Xeon).", "r²SCAN relaxation (4 atoms, 3,200 k-points, 5 steps): 21 s on 16 vCPUs (Intel Xeon).", "r²SCAN single point with band energies (4 atoms, 600 k-points, bands at 278 k-points): 27 s on 4 vCPUs (Intel Xeon).", "Together these used 19 vCPU-minutes."]}}